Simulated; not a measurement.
{"formula": "TlPb2Br5", "space_group": "I4/mcm", "property": "refractive index and optical absorption", "method": {"name": "r²SCAN with spin–orbit coupling, by independent particles, with the shift that would give HSE06's gap without the coupling, and without excitons, local fields or phonons", "program": "dft", "known_error": "In our tests it missed 15 measured gaps of compounds of Tl, Pb or Bi by 0.4 eV on average, mostly too low, and eight refractive indices were 4% too high."}, "notes": ["Each transition is smeared by 0.1 eV, which limits how well an onset is placed.", "In our tests on five halides of Tl or Pb, HSE06's gap with the coupling was 0.4 to 1.0 eV narrower than the measured one.", "The remaining notes are on the crystal's structure and ground state.", "Without spin–orbit coupling, the gap in r²SCAN+rVV10 of a halide of Tl or Pb is typically about 10% too narrow.", "With spin–orbit coupling a gap in r²SCAN+rVV10 is usually too narrow, so it needn't be nearer the real one than the gap without."], "structure": {"cell": {"a": 8.361, "c": 14.043}, "sites": [["Tl", "4a", 0, 0, 0.25], ["Pb", "8h", 0.1623, 0.6623, 0], ["Br", "4c", 0, 0, 0], ["Br", "16l", 0.155, 0.655, 0.3593]], "relaxed_in": "r²SCAN+rVV10", "starting_structure": "a calculated one from the Open Quantum Materials Database"}, "values": {"refractive_index_at_long_wavelengths": 2.43, "electronic_permittivity": 5.89, "refractive_index_at_589_nm": 2.61, "refractive_index_at_589_nm_by_polarisation": {"across c": 2.64, "along c": 2.56}, "birefringence_at_long_wavelengths": 0.064, "birefringence_at_589_nm": 0.08, "abbe_number": 9.5, "onset_of_direct_absorption_at_1_per_μm_eV": 3.19, "onset_above_band_gap_eV": 0.08, "onset_of_direct_absorption_at_10_per_μm_eV": 3.32, "direct_absorption_at_589_nm_per_μm": 0, "efficiency_of_an_ideal_solar_cell_0.5_μm_thick_by_direct_absorption_percent": 2.8}, "ground_state": {"method": "r²SCAN+rVV10", "program": "dft", "energy_above_hull_meV_per_atom": 0, "magnetic_order": "none"}, "notes_on_the_results": {"notes": ["Every transition is moved up by 0.37 eV, which without the coupling would make the least direct gap 3.77 eV, as in HSE06. The coupling narrows r²SCAN's least direct gap by 0.59 eV, to 2.81 eV, which the shift makes 3.19 eV. It narrows r²SCAN's band gap by 0.62 eV, and the same change turns the 3.72 eV in HSE06 into 3.11 eV.", "The polarisations' onsets lie close together: their spread, from where one reaches 1 per μm to where all do, is 0.01 eV.", "Up to 10 eV, the mean ε₂, smoothed by 0.1 eV, has a peak of 9.4 at 4.5 eV.", "Sunlight (AM1.5G) offers 1.3 mA/cm² above the band gap of 3.11 eV, of which a film 500 nm thick on a mirror, with no reflection at its front, absorbs 1.1 by direct transitions. With only the radiative loss of a perfect absorber with that gap, a film's efficiency would be 2.8%.", "Without the coupling, by the same functional and shift, absorption would reach 1 per μm at 3.77 eV, which is 0.05 eV above its band gap of 3.72 eV; the spread between polarisations would be 0.15 eV; the index at 589 nm would be 2.49; the Abbe number would be 13.7; a film's efficiency would be 0.3%."]}, "run_times": {"this_property": ["r²SCAN single point, 2 runs (16 atoms): 12 s (3×3×3 k-mesh) and 17 s (75 k-points) on 4 vCPUs (Intel Xeon).", "r²SCAN single point with band energies, 2 runs (16 atoms, 3×3×3 k-mesh): 16 s (bands at 38 k-points) and 28 s (bands at 30 k-points) on 16 vCPUs (Intel Xeon).", "r²SCAN single point with band energies, 4 runs (16 atoms, 3×3×3 k-mesh): from 23 s to 24 s (both of those: bands at 15 k-points) on 4 vCPUs (Intel Xeon), summing to 95 s.", "HSE06 single point with band energies (16 atoms, 16 k-points, bands at 5 k-points): 31 s on 16 vCPUs (Intel Xeon).", "r²SCAN+SOC single point with band energies (16 atoms, 3×3×3 k-mesh, with a search for the band edges over many further k-points): 31 s on 16 vCPUs (Intel Xeon).", "r²SCAN+SOC single point with independent-particle optics (16 atoms, 3×3×3 k-mesh, 12×12×12 k-mesh for the optics, 324 bands): 23 min on 16 vCPUs (Intel Xeon).", "r²SCAN single point with independent-particle optics (16 atoms, 3×3×3 k-mesh, 12×12×12 k-mesh for the optics, 162 bands): 2.3 min on 16 vCPUs (Intel Xeon).", "r²SCAN single point with independent-particle optics (16 atoms, 32 k-points, 162 bands, k·p interpolation between the k-points): 2.1 min on 4 vCPUs (Intel Xeon).", "Together these used 7.4 vCPU-hours."]}}